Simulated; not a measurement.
{"step": "MoO2Br2* → MoOBr2* + O*", "covered_by": "Cl*, 10 in the cell, or 7.4 a nm²", "face": "Mo₃Si(110)", "about": "Part of a network of reactions for the thermal atomic layer deposition of Mo3Si on itself. The slab was cut from the crystal at rev-vdW-DF2's lattice (a = 4.891 Å), and is 6.7 Å thick, with its lowest 44% of atoms held and Si outermost. In rev-vdW-DF2 it had the lowest surface energy of 15 endings of 5 low-index faces that aren't polar, each in its smallest cell, at chemical potentials midway between those of the film's equilibria with its two neighbouring solids. In rev-vdW-DF2's tests of this slab with Cl, CO and an adatom, a finer k-mesh than the energies' moved an energy of adsorption by up to 0.008 eV (0.5%), a wider cell (where the site was the same) by 0.005 eV (0.3%), and more held layers by 0.05 eV (3.1%), where the percentages are of those energies' mean size.", "method": "Plane-wave PAW DFT in our DFT code. rev-vdW-DF2 made the structures and vibrations, from starts that learned potentials proposed, and r²SCAN+rVV10, optB88-vdW and RPBE are single points on those structures. optB88-vdW is close kin to rev-vdW-DF2, so their agreement shows little. RPBE has no dispersion, so it binds large fragments too weakly, to the slab and to each other. A star marks what is adsorbed. Energies are electronic, with no zero-point energy unless they say so. PET-MAD ran with D3 dispersion. The slab is Mo48Si24, with its lowest 32 atoms held, in a cell of 1.35 nm² by 22.5 Å, with a dipole correction. Its k-mesh is 2×2 shifted for structures and 3×3 shifted for energies, which are extrapolated from a Gaussian smearing of 0.2 eV. Each energy had a search for lower electronic states. rev-vdW-DF2's also tested for a magnet, and the other methods have spin only where it found one. In a bond or a structure the slab's atoms are marked (s) and the layer's (l), and z is from the slab's highest atom under the layer alone. Atoms count as bonded within 1.22 times the sum of their covalent radii plus 0.1 Å, and hollows of different stacking aren't told apart. Wavenumbers are with the slab held still, so by the reduced mass the stretch of a bond to one of its atoms is too low, by up to about half where that atom is much the lighter. The layer is held still too, so the stretch of a heavy atom's bond to one of its light atoms can be several times too low. The layer's copies are spectators, and whatever the equation names is added to them. Every structure has that same count, which stay whole on the slab but are arranged anew, and its energy is taken against the layer alone, as its own search arranged it, which needn't be the lowest way. What is added can squeeze the spectators into the rest of a small cell, which can cost more than on a wide face at this coverage. Only a metal atom that is added, bare or in a complex, may bond to spectators, and not if one of its ligands is their like. Any other bond to one counts as another species, and so as another step. Whether such a layer would form, or last at a process's temperature, isn't tested here. Each reactant and product is at its lowest found, in a cell of its own with the whole layer. But MoO2Br2* was sought by landing the free molecule, so a lower form may lie behind a barrier. A path may pass through such a form, and the values still count from the given one.", "the_layer_alone_in_rev-vdW-DF2": {"copies_by_their_bonds": {"Cl to 1 Mo and 1 Si": 6, "Cl to 1 Mo": 2, "Cl to 1 Si": 2}}, "search": "The learned potential PET-MAD began 18 scans and 40 guesses with the bonds half made, tried tops in 96 further arrangements of the spectators, and refined the lowest. DFT tried 3 of its lowest paths, and a lower one may exist. Moves between sites, of the spectators too, are taken to be faster than the step.", "known_errors": ["Against 15 barriers of small molecules on Ru, Rh, Ir and NiAl, derived from measurements (three are those of functionals that match molecular beams, one of them RPBE), the mean absolute error was 0.41 eV (46% of the mean size) in rev-vdW-DF2, 0.50 (55%) in r²SCAN+rVV10, 0.35 (39%) in optB88-vdW and 0.16 (18%) in RPBE. On average rev-vdW-DF2 put the 7 from the gas 0.56 eV (77%) too low, the 5 splittings on the surface 0.29 eV (31%) too low and the 3 recombinations 0.28 eV (22%) too high. In rev-vdW-DF2, 29 differences between them of over 0.2 eV (0.87 on average) were 58% off, and 86% had the right sign. So rev-vdW-DF2 missed our pass mark (0.2 eV and 25%, with differences under 50% off and 85% right in sign). RPBE met it. Trends between faces are barely tested. No measured case had a halogen, a precursor or a large ligand, or was on Mo or a silicide.", "In all 26 whole reactions that were checked against tabulated enthalpies (of metal halides, carbonyls and RuO₄), all four methods put the way from the gaseous precursor to the film too far uphill, by a mean 1.6 to 1.9 eV a molecule (47% to 57% of the mean size). Their spread doesn't show this error, and how it's shared among the steps is unknown.", "That check is of clean faces. Among spectators only two values were checked, water's binding among O on Ru and CO's barrier to burning among O on Rh (with 0.44 of a layer, against the measured 0.5), and the mean absolute error was 0.18 eV (20% of the mean size) in rev-vdW-DF2, 0.33 (37%) in r²SCAN+rVV10, 0.18 (21%) in optB88-vdW and 0.27 (30%) in RPBE. These are too few for a pass.", "A lower arrangement may exist. A fragment that is no step's reactant has seldom had such a start.", "Of 161 random states and tops on covered faces, a search twice as long from another seed found one lower by over 0.1 eV for 29 (18%), by 1.12 eV at most, and only a higher one for 25. It found one for 1 of the 2 that had none.", "In 14 random cases with no spin in the narrower cells, VASP's r²SCAN+rVV10 gave the saddles' heights over their two ends within 0.008 eV of this program's on average (1.0% of their mean size), and 0.04 eV at worst."], "outcome": "The top is a saddle that was converged on DFT's forces, with a negative curvature along its mode. DFT relaxations from its two sides gave the structures before and after it. Those could stop at 0.05 eV/Å, so either may be a shelf and no true minimum.", "top_above_the_reactants_eV": {"covered": {"rev-vdW-DF2": 0.6, "r²SCAN+rVV10": 0.54, "optB88-vdW": 0.86, "RPBE": 2.02, "range": "1.48 eV, 147% of their mean size (0.32 eV without RPBE)"}, "clean": {"rev-vdW-DF2": 0.77, "r²SCAN+rVV10": 0.82, "optB88-vdW": 0.76, "RPBE": 0.71}}, "top_above_the_free_molecule_eV": {"covered": {"rev-vdW-DF2": -0.68, "r²SCAN+rVV10": -0.96, "optB88-vdW": -0.6, "RPBE": 2.08, "range": "3.04 eV, 281% of their mean size (0.36 eV without RPBE)", "signs": "differ, but only by RPBE's"}, "clean": {"rev-vdW-DF2": -2.61, "r²SCAN+rVV10": -2.8, "optB88-vdW": -2.59, "RPBE": -0.62}}, "rise_of_the_top_from_the_clean_face_eV": {"rev-vdW-DF2": 1.93, "r²SCAN+rVV10": 1.84, "optB88-vdW": 1.99, "RPBE": 2.7, "range": "0.86 eV, 41% of their mean size (0.15 eV without RPBE)", "signs": "agree"}, "entrance": "PET-MAD pressed the molecule through the layer onto the slab and lifted it off in several ways, and DFT relaxed only the highest point of the lowest one or two, with the height of its centre held and springs that keep its bonds from stretching far, which can raise it. A point whose layer then moved by over 0.8 Å is passed over, so the easiest way in may be lower. It lay 2.6 Å from the slab, and at -0.11 eV against the free molecule in rev-vdW-DF2. So no clear barrier over the gas was seen, but the potential may hide one further in. The layer moved by up to 0.7 Å in that relaxation, so a point further in may lie higher.", "rates": {"about": "By transition-state theory, at kT/h over the highest in free energy of the top and the two sides, with no tunnelling, diffusion or count of equivalent paths. Where two fragments meet, a constant is per site, and is to be multiplied by both coverages. The adsorbate's atoms vibrate harmonically on a rigid slab, with imaginary modes and those under 50 cm⁻¹ raised to that, which understates the entropy of what is loosely bound. They leave out the layer's own vibrations and the entropy of its arrangements. The products apart have no energy here, so no rise to them is counted.", "°C": [200, 300, 400], "forward": {"rev-vdW-DF2_zero_point_change_to_the_top_eV": -0.01, "rev-vdW-DF2_prefactor_over_the_top_at_300_°C_per_s": "3.5e+11", "log10_rate_constant_per_s": {"rev-vdW-DF2": [5.2, 6.3, 7.1], "r²SCAN+rVV10": [6.0, 6.9, 7.6], "optB88-vdW": [2.5, 4.1, 5.2], "RPBE": [-9.9, -6.1, -3.5], "range": [15.9, 13.0, 11.1], "range_without_RPBE": [3.5, 2.8, 2.4]}}, "from_the_gas": {"about": "Of an ideal gas that is trapped at every collision, and then either leaves or takes this step, on 15 sites a nm². It assumes a free way to where the path begins, which may be a ready hole in the layer, so the real chance may be orders of magnitude lower.", "collisions_per_site_and_s_at_10_Pa": [4800.0, 4300.0, 4000.0], "log10_chance_per_collision_if_the_way_in_is_free": {"rev-vdW-DF2": [-0.2, -0.9, -1.6], "r²SCAN+rVV10": [0.0, 0.0, -0.1], "optB88-vdW": [-0.7, -1.6, -2.2], "RPBE": [-29.1, -25.1, -22.2], "range": [29.1, 25.1, 22.1], "range_without_RPBE": [0.7, 1.6, 2.1]}}}, "in_rev-vdW-DF2": {"apart": {"MoO2Br2*": "O to 1 Si; Mo to a spectator's Cl (×2)"}, "along_the_path": {"before": {"eV_against_the_top_on_the_structures_mesh": -0.37, "parting_Mo1–O4_Å": 2.06, "bonded": "Mo to 3 Mo and 3 Si; O to 1 Mo and 1 Si (×2)"}, "top": {"eV_against_the_top_on_the_structures_mesh": 0.0, "parting_Mo1–O4_Å": 2.38, "bonded": "Mo to 3 Mo and 3 Si; Br to 1 Si; O to 2 Mo and 1 Si; O to 1 Mo and 1 Si"}, "after": {"eV_against_the_top_on_the_structures_mesh": -0.08, "parting_Mo1–O4_Å": 2.89, "bonded": "Mo to 3 Mo and 3 Si; Br to 1 Si; O to 2 Mo and 1 Si; O to 1 Mo and 1 Si"}}, "at_the_top": {"bonds_to_the_slab_Å": {"Mo1–Si(s)": [2.44, 2.71, 3.04], "Mo1–Mo(s)": [2.63, 2.98, 3.04], "Br3–Si(s)": [2.55], "O4–Si(s)": [1.72], "O4–Mo(s)": [2.1, 2.34], "O5–Si(s)": [1.7], "O5–Mo(s)": [2.17]}, "own_bonds_Å": {"Mo1–Br2": 2.47, "Mo1–Br3": 2.56, "Mo1–O4": 2.38, "Mo1–O5": 2.06}, "bader_charge_e": -2.43, "bader_charges_e": {"Mo1": 1.02, "Br2": -0.38, "Br3": -0.4, "O4": -1.33, "O5": -1.33}, "work_function_eV": {"the_layer_alone": 5.65, "with_it": 5.68}, "wavenumbers_cm-1": "52 59 73 89 107 133 143 210 228 259 355 450 486 550 586", "to_the_nearest_spectators_Å": ["O5–Cl(l) 2.99", "Br3–Cl(l) 3.14", "O4–Cl(l) 3.14"], "structure_Å": "Mo1 0.00 0.00 0.97; Br2 1.46 0.02 2.97; Br3 -1.59 1.50 2.31; O4 -2.21 -0.85 0.70; O5 0.29 -2.04 0.93; Mo(s) -0.57 1.15 -1.73; Mo(s) 1.50 -0.27 -1.66; Mo(s) -0.99 -1.70 -0.79; Si(s) 1.29 1.80 -0.05; Si(s) -2.44 0.72 0.03; Si(s) 1.63 -2.34 -0.07; Mo(s) -3.80 -1.78 -0.73; Cl(l) 2.89 -3.39 1.54; Cl(l) -0.19 4.24 1.66; Cl(l) -5.09 -1.87 1.44"}}, "notes": ["MoO2Br2* is bound differently on the clean face (Mo to 3 Mo and 3 Si; Br to 1 Mo (×2); O to 1 Mo and 1 Si (×2)), so the two faces' values are of unlike states."], "doubts": ["Some of these results are doubtful; see the notes after them."], "notes_on_the_results": {"doubts": ["On PET-MAD 17 of 112 starts of MoO2Br2* on the clean face broke up, so it may split as it lands. Its state is only the lowest that stayed whole.", "On a rigid slab the saddle has no imaginary mode, so its lowest one is left out of the rates."]}, "run_times": ["a search for a fragment's layers with the learned potential PET-MAD (92 atoms): 3,029 s on 16 vCPUs (AMD EPYC).", "anneals by molecular dynamics, and relaxations with a learned potential, and not DFT (82 atoms): 42 s on one shared H100.", "relaxations with a learned potential, and not DFT (82 atoms): 2 s on one shared H100.", "rev-vdW-DF2 relaxation of a slab in our DFT code, 5 runs (82 atoms): 70 to 134 s each on 16 vCPUs (AMD EPYC, Intel Xeon).", "rev-vdW-DF2 single point on a slab in our DFT code, with a search for lower electronic states, 3 runs (82 to 87 atoms): 22 to 393 s each on 16 vCPUs (AMD EPYC).", "a search for a fragment's poses with the learned potential PET-MAD (77 atoms): 1,383 s on 16 vCPUs (AMD EPYC).", "a search for a step's saddles with the learned potential PET-MAD, 2 runs (77 to 87 atoms): 797 to 2,301 s each on 16 vCPUs (AMD EPYC).", "a search for a fragment's poses among spectators with the learned potential PET-MAD (87 atoms): 1,128 s on 16 vCPUs (Intel Xeon).", "rev-vdW-DF2 search for a saddle and its ends in our DFT code, with the learned potential PET-MAD choosing the steps (87 atoms): 1,188 s on 16 vCPUs (AMD EPYC).", "r²SCAN+rVV10 single point on a slab in our DFT code, with a search for lower electronic states, 2 runs (82 to 87 atoms): 192 to 305 s each on 16 vCPUs (AMD EPYC, Intel Xeon).", "optB88-vdW single point on a slab in our DFT code, with a search for lower electronic states, 2 runs (82 to 87 atoms): 61 to 74 s each on 16 vCPUs (AMD EPYC).", "RPBE single point on a slab in our DFT code, with a search for lower electronic states, 2 runs (82 to 87 atoms): 38 to 46 s each on 16 vCPUs (AMD EPYC).", "rev-vdW-DF2 force constants of an adsorbate by finite differences in our DFT code (87 atoms): 609 s on 16 vCPUs (AMD EPYC)."]}